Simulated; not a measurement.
{"material": "amorphous C₇₉H₂₁ at 2.171 g/cm³", "nominal_atomic_percent": {"C": 79.0, "H": 21.0}, "how_its_cells_were_made": "Learned potentials (NEPs) cooled 6 melts of about 114 atoms (starting temperature 4000 K) at 35 to 560 K/ps, at the stated density. Of several coolings of each, the amorphous one of lowest energy was annealed by the learned potential PET-MAD. The amorphous ones were 5 from NEP89. VASP, in r²SCAN+rVV10 without spin, then relaxed each glass's atoms at 0 K. Springs hindered gas molecules from forming while it was hot. The density is an input. So fast a quench leaves far more dangling bonds than a real film has, and the composition may really crystallise or unmix.", "remarks": ["Some of these results are doubtful; see the notes after them."], "cell": "Number 2 of 5. One cell's values scatter about the glass's.", "atoms_in_the_cell": {"C": 90, "H": 24}, "structure": {"method": "A learned potential's quench, last relaxed in r²SCAN+rVV10 by our DFT code.", "cubic_cell_side_angstrom": 9.455, "positions_angstrom": {"C": [[3.62, 5.9, 7.57], [2.49, 9.07, 2.7], [2.54, 5.66, 4.02], [4.03, 0.91, 9.37], [2.86, 7.22, 7.76], [7.44, 6.15, 3.19], [5.8, 1.82, 6.6], [5.13, 4.91, 9.34], [2.25, 9.4, 8.33], [4.61, 1.35, 5.9], [3.09, 8.22, 8.86], [8.09, 2.16, 1.74], [3.27, 7.92, 2.13], [3.21, 4.09, 2.16], [8.52, 5.06, 1.47], [6.43, 7.48, 0.26], [6.7, 0.82, 7.02], [4.71, 5.85, 2.83], [0.05, 2.16, 1.6], [8.52, 0.54, 4.4], [4.11, 3.66, 5.15], [2.25, 4.47, 3.15], [7.7, 4.73, 0.19], [4.41, 7.58, 4.26], [5.56, 7.96, 3.16], [7.83, 5.73, 8.52], [5.11, 6.99, 5.54], [6.63, 6.47, 1.31], [3.27, 4.98, 5.27], [4.51, 9.38, 5.75], [2.84, 1.17, 8.65], [0.24, 5.2, 5.3], [4.52, 3.57, 0.05], [4.81, 1.47, 1.03], [1.71, 2.18, 3.52], [0.84, 2.77, 7.58], [4.45, 8.96, 9.06], [0.48, 3.83, 4.89], [5.57, 2.77, 0.9], [1.35, 9.04, 7.33], [9.13, 7.89, 5.33], [3.8, 8.86, 4.69], [1.1, 6.1, 4.56], [8.07, 6.47, 1.81], [7.73, 2.44, 3.07], [4.77, 8.54, 1.96], [8.46, 1.93, 4.29], [5.36, 8.29, 0.55], [1.35, 3.57, 3.81], [6.57, 8.84, 6.85], [1.75, 7.62, 7.09], [9.33, 2.91, 8.77], [6.55, 8.89, 3.71], [7.83, 9.1, 3.46], [2.24, 2.51, 8.25], [6.84, 3.66, 3.06], [3.57, 6.71, 3.32], [7.12, 2.36, 0.47], [0.64, 2.73, 0.46], [6.31, 5.01, 0.79], [5.41, 8.37, 6.24], [0.48, 0.47, 6.47], [2.06, 3.0, 0.19], [4.55, 4.61, 2.39], [2.98, 0.19, 3.91], [7.95, 5.01, 7.3], [8.65, 5.71, 6.21], [7.83, 3.31, 8.91], [2.71, 7.44, 0.77], [4.95, 0.6, 2.04], [9.22, 2.59, 5.33], [7.9, 4.74, 2.88], [3.7, 2.18, 5.18], [6.01, 6.58, 2.72], [9.18, 9.34, 5.42], [1.05, 1.52, 2.5], [2.77, 1.56, 4.26], [6.09, 3.31, 6.75], [5.11, 4.17, 6.17], [4.73, 5.85, 8.5], [5.82, 3.91, 1.91], [8.43, 7.14, 6.29], [7.31, 3.71, 7.49], [0.36, 1.89, 6.45], [1.5, 0.26, 2.03], [3.15, 3.48, 0.87], [4.35, 5.66, 6.17], [7.55, 7.77, 7.29], [7.34, 7.1, 8.51], [0.65, 7.39, 4.48]], "H": [[4.61, 3.72, 4.18], [1.62, 7.34, 0.81], [6.08, 6.58, 5.26], [5.41, 1.0, 2.94], [2.44, 4.74, 5.93], [2.96, 3.06, 7.65], [6.17, 0.11, 4.45], [1.18, 8.11, 3.89], [8.74, 4.54, 3.51], [1.07, 9.33, 1.11], [4.9, 9.01, 8.08], [2.93, 5.06, 7.71], [3.09, 6.43, 0.62], [0.96, 3.78, 7.14], [8.68, 7.33, 1.54], [5.34, 6.71, 8.32], [6.39, 3.81, 4.04], [7.63, 1.15, 7.46], [4.4, 3.11, 8.54], [7.77, 6.55, 4.13], [1.29, 6.93, 6.43], [8.42, 8.58, 2.72], [0.14, 4.87, 1.41], [7.06, 1.35, 0.06]]}}, "density": {"method": "It's an input.", "g_per_cm3": 2.17}, "pressure": {"method": "The static pressure at that density, in r²SCAN+rVV10 by our DFT code.", "known_error": "It was within 1.5 GPa of VASP's in 19 films. It depends on the quench, and isn't a prediction of a deposited film's stress.", "gpa": -2.4}, "thermal_conductivity": {"method": "Calculated by the harmonic theory of Allen and Feldman, in r²SCAN+rVV10 without spin, by our plane-wave PAW DFT code. That relaxed the cell's atoms again at its volume, to 0.003 eV/Å, and found its force constants by perturbation theory, at 500 eV and the k-point (¼, ¼, ¼). They were interpolated to 4×4×4 wavevectors. The long-ranged forces of the Born charges are left out in this cell, where the filled and empty levels at that k-point, which may be a defect's, lie within 0.5 eV, and the levels there are smeared by 0.05 eV. A mode's diffusivity sums its couplings to the others by the heat flux, and we gave that sum's delta function a Gaussian's standard deviation of 2.7 meV, which is four spacings of the lower half of the modes. The modes have Bose–Einstein statistics, and the structure is frozen at every temperature. Anharmonicity, the long free paths of sound waves, any electrons' heat and a film's interfaces are left out.", "known_error": "It failed its check, and can read far too low. For 17 films of silicon nitride, silicon and carbon at room temperature, it gave a median 0.7 of the measured value, and 0.4 to 1.0 for eight in ten. It told them apart no better than one constant does. Hydrogenated silicon came out at a third of the measured value, and a bulk diamond-like carbon at under a tenth. Three carbon films read 0.8 to 1.5 at room temperature, and 0.4 to 0.9 at 100 K.", "cautions": ["Some of these results are doubtful; see the notes after them."], "at_300_k_w_per_m_k": 1.4, "along_x_y_and_z_at_300_k_w_per_m_k": [1.26, 1.61, 1.32], "by_temperature_w_per_m_k": {"100 K": 0.343, "150 K": 0.627, "200 K": 0.914, "250 K": 1.17, "300 K": 1.4, "400 K": 1.73, "500 K": 1.96, "600 K": 2.11}, "notes_on_the_results": {"cautions": ["In this cell, halving or doubling the Gaussian changes the value at 100 K by 22%."]}}, "notes_on_the_results": {"remarks": ["1 of the 6 melts ended with crystallites or stacked layers, and is left out."]}, "run_times": ["r²SCAN+rVV10 relaxation, perturbation theory and Allen–Feldman sums in our DFT code (114 atoms): 411 s on 16 vCPUs (AMD EPYC)."]}